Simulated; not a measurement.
{"series": "SiCl* + H* → HCl* + Si* on tetragonal MoSi₂(112)", "what_changes": "the layer that covers the face", "about": "These values are gathered from the members' own records, and the series may have further members that aren't given here. A pair of members is compared in the methods that have both. The methods disagree on it if two put it in opposite orders, each by more than any stated margin, and it's otherwise too close to tell if one is within that margin. Signs are counted likewise. A percentage is null where the mean size is within the margin. Agreement between methods doesn't show that they're right.", "quantities": [{"quantity": "the top above the reactants, in eV", "methods_and_checks": ["Plane-wave PAW DFT. rev-vdW-DF2 made the structures and vibrations, from starts that learned potentials proposed, and r²SCAN+rVV10, optB88-vdW and RPBE are single points on those structures. optB88-vdW is close kin to rev-vdW-DF2, so their agreement shows little. RPBE has no dispersion, so it binds large fragments too weakly, to the slab and to each other. A star marks what is adsorbed. Energies are electronic, with no zero-point energy unless they say so. PET-MAD ran with D3 dispersion. A covered cell keeps its whole layer, and no barrier to getting through that is counted. Against 15 barriers of small molecules on Ru, Rh, Ir and NiAl, derived from measurements (three are those of functionals that match molecular beams, one of them RPBE), the mean absolute error was 0.41 eV (46% of the mean size) in rev-vdW-DF2, 0.50 (55%) in r²SCAN+rVV10, 0.35 (39%) in optB88-vdW and 0.16 (18%) in RPBE. On average rev-vdW-DF2 put the 7 from the gas 0.56 eV (77%) too low, the 5 splittings on the surface 0.29 eV (31%) too low and the 3 recombinations 0.28 eV (22%) too high. In rev-vdW-DF2, 29 differences between them of over 0.2 eV (0.87 on average) were 58% off, and 86% had the right sign. So rev-vdW-DF2 missed our pass mark (0.2 eV and 25%, with differences under 50% off and 85% right in sign). RPBE met it. Trends between faces are barely tested. No measured case had a halogen, a precursor or a large ligand, or was on Mo or a silicide. That check is of clean faces. Among spectators only two values were checked, water's binding among O on Ru and CO's barrier to burning among O on Rh (with 0.44 of a layer, against the measured 0.5), and the mean absolute error was 0.18 eV (20% of the mean size) in rev-vdW-DF2, 0.33 (37%) in r²SCAN+rVV10, 0.18 (21%) in optB88-vdW and 0.27 (30%) in RPBE. These are too few for a pass."], "members": [{"member": "none", "rev-vdW-DF2": 1.51, "r²SCAN+rVV10": 1.8, "optB88-vdW": 1.54, "RPBE": 1.46}, {"member": "Si*, 9 in the cell, or 7.3 a nm²", "note": "Its own record lists doubts.", "rev-vdW-DF2": 1.85, "r²SCAN+rVV10": 2.29, "optB88-vdW": 2.01, "RPBE": 1.93}, {"member": "O*, 18 in the cell, or 14.5 a nm²", "note": "Its own record lists doubts. ", "rev-vdW-DF2": 3.58, "r²SCAN+rVV10": 3.25, "optB88-vdW": 4.03, "RPBE": 3.58}], "agreement": {"margin": 0.05, "all methods but RPBE": {"on_each_member's_sign": {"agree": 3, "disagree": 0}, "on_each_pair's_order": {"agree": 3, "disagree": 0}}, "all methods": {"on_each_member's_sign": {"agree": 3, "disagree": 0}, "on_each_pair's_order": {"agree": 3, "disagree": 0}}, "r²SCAN+rVV10 against rev-vdW-DF2": {"on_each_member's_sign": {"agree": 3, "disagree": 0}, "on_each_pair's_order": {"agree": 3, "disagree": 0}, "mean_difference": 0.133, "mean_absolute_difference_as_percent_of_the_mean_size": 15.3, "mean_absolute_difference_in_changes_between_members_as_percent_of_their_mean_size": 37.2}, "optB88-vdW against rev-vdW-DF2": {"on_each_member's_sign": {"agree": 3, "disagree": 0}, "on_each_pair's_order": {"agree": 3, "disagree": 0}, "mean_difference": 0.213, "mean_absolute_difference_as_percent_of_the_mean_size": 9.2, "mean_absolute_difference_in_changes_between_members_as_percent_of_their_mean_size": 20.3}, "RPBE against rev-vdW-DF2": {"on_each_member's_sign": {"agree": 3, "disagree": 0}, "on_each_pair's_order": {"agree": 3, "disagree": 0}, "mean_difference": 0.01, "mean_absolute_difference_as_percent_of_the_mean_size": 1.9, "mean_absolute_difference_in_changes_between_members_as_percent_of_their_mean_size": 6.3}}}]}